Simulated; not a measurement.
{"material": "Cmcm Fe₃Al₂Si₄(010) on Cmcm NiB(110)", "family": "joints between two conductors", "design": {"substrate": "NiB", "film": "Fe3Al2Si4", "fit": 1}, "method": "One abrupt interface between two stoichiometric slabs in vacuum, at 0 K, with the film strained to the substrate. Indices are on the axes of each space group's standard setting. Each crystal was relaxed beforehand in r²SCAN+rVV10 in VASP. The learned potential PET-MAD ranked its faces and endings, and with D3 chose the arrangement, and but for magnetic metals and some other magnets set the film's thinning and inner displacements and each slab's far face, which DFT holds as they are. r²SCAN+rVV10 in our DFT code (PAW, 480 eV, dipole correction) relaxed up to 6 Å on each side of the interface, and the same atoms of each slab alone, for up to three pairs of endings. The values are those of the pair with the highest work of separation less the cost of its two cuts, which is the potential's less what the bare slabs gain in DFT.", "check_against_measurements": {"summary": "The works were compared with published values for 30 pairs. The 6 pairs of solid elements, whose values rest on estimated surface energies, were 0.27 J/m² off (root mean square), but the 24 of a metal on a carbide, nitride or boride, mostly measured as liquid drops and then raised by 28% (the median by which the solid metals' calculated surface energies exceed their liquids' measured surface tensions), were 1.3 J/m² too high on average, and their differences hardly beat predicting none (1.15 against 1.26 J/m²). The work functions of 41 faces, nearly all of elements, were 0.31 eV off, and 0.11 eV too low on average. Works between other compounds, and the distance, are unchecked. About a fifth of the library was added after this comparison: most of its magnets, ordered alloys and semimetals, every crystal of over 24 atoms, and those with Pr, Nd or a noble gas.", "properties": {"work of separation": {"bar": "missed, with an error in a change of 1.18 J/m², against a bar of 0.45 and 1.44 for predicting no change", "least_change_taken_as_resolved": "1.45 J/m²"}, "contact potential": {"bar": "missed, with an error in a change of 0.41 eV, against a bar of 0.30 and 0.82 for predicting no change", "least_change_taken_as_resolved": "0.45 eV"}}}, "warnings": ["Nothing tests how far the two crystals would react in time, or whether this interface could be grown. Other faces, endings or oxygen contents can give very different values."], "substrate": {"formula": "NiB", "space_group": "Cmcm", "lattice_lengths_A": [2.908, 7.304, 2.959], "face": "(110)", "cells_in_the_ending": 1, "outer_planes_before_relaxing": "Ni, B at 0.8 Å, B at 1.1 Å, Ni at 1.9 Å", "on_the_relaxed_bare_face": "each element's outermost atom lies at a depth of 0.0 Å for Ni and 0.5 Å for B", "bare_work_function_eV": 4.79}, "film": {"formula": "Fe3Al2Si4", "space_group": "Cmcm", "lattice_lengths_A": [3.621, 12.104, 9.961], "face": "(010)", "cells_in_the_ending": 1, "outer_planes_before_relaxing": "Al₂Si, Fe₃ at 1.2 Å, Si₂ at 1.6 Å, Si₂ at 2.5 Å", "on_the_relaxed_bare_face": "each element's outermost atom lies at a depth of 0.0 Å for Si, 0.1 Å for Al and 1.1 Å for Fe", "note": "The lattice lengths are the unstrained crystal's, and the bare levels the strained film's.", "bare_work_function_eV": 3.78}, "fit": "2 cells of Fe₃Al₂Si₄(010) on 6 of NiB(110), with [100] along [1-14], in 69.8 Å² and 168 atoms; the film is strained by +1.3% and −4.5% in the plane and +1.5% along its normal", "values": {"work_of_separation_J_per_m2": 3.16, "shortest_distance_across_A": 2.17, "contact_potential_eV": -1.01}, "standard_errors": {}, "definitions": {"work_of_separation_J_per_m2": "The energy to part the interface into two relaxed slabs, with the film still strained.", "shortest_distance_across_A": "The shortest distance between an atom of the substrate and one of the film.", "contact_potential_eV": "The film's work function less the substrate's, on the bare faces that join."}, "search": ["the learned potential PET-MAD, with D3's dispersion, relaxed 30 placings of 3 pairs of endings, and has a work of separation of 3.49 J/m² for this one", "NiB ends, before relaxing and in one cell of its face, in Ni, B at 0.8 Å, B at 1.1 Å, Ni at 1.9 Å", "Fe₃Al₂Si₄ ends, before relaxing and in one cell of its face, in Al₂Si, Fe₃ at 1.2 Å, Si₂ at 1.6 Å, Si₂ at 2.5 Å"], "other_endings": ["in the same DFT with Fe₃Al₂Si₄ ending in Al₂, Fe₃ at 1.1 Å, Si₂ at 1.5 Å, Si₂ at 2.3 Å, which ranks 0.20 J/m² behind: contact potential −0.64 eV and work of separation 3.10 J/m², with a bare work function of 4.16 eV for Fe₃Al₂Si₄ and Fe–B nearest across (its joined cell's furthest atom, of B, moved 1.40 Å; less sure, for a rearranged joined cell and the start of a reaction or of mixing)", "in the same DFT with Fe₃Al₂Si₄ ending in Si, Al₂Si at 1.2 Å, Fe₃ at 2.4 Å, Si₂ at 2.7 Å, which ranks 0.20 J/m² behind: contact potential +0.22 eV and work of separation 3.08 J/m², with a bare work function of 5.02 eV for Fe₃Al₂Si₄ and Si–Ni nearest across (its joined cell's furthest atom, of Al, moved 1.60 Å; less sure, for a rearranged joined cell)"], "bonding": "shortest distance across 2.17 Å (Si–B, the film's atom first); contacts within 1.17 times their covalent radii and 0.7 Å of both atoms' shortest: Si–B 4.3 per nm² at 2.17–2.22 Å, Al–B 8.6 per nm² at 2.22–2.39 Å, Al–Ni 12.9 per nm² at 2.23–2.78 Å, Si–Ni 7.2 per nm² at 2.29–2.67 Å, Fe–Ni 8.6 per nm² at 2.66–2.94 Å", "structure": {"cell_A": [[5.918, 3.931, 0.0], [-5.918, 7.861, 0.0], [0.0, 0.0, 35.84]], "symbols": "Ni B B Ni Ni B B Ni Ni B B Ni Ni B B Ni Ni B B Ni Ni B B Ni Ni B B Ni Ni B B Ni Ni B B Ni Ni B B Ni Ni B B Ni Ni B B Ni Ni B B Ni Ni B B Ni Ni B B Ni Ni B B Ni Ni B B Ni Ni B B Ni Ni B B Ni Ni B B Ni Ni B B Ni Ni B B Ni Ni B B Ni Ni B B Ni Si Al Al Fe Fe Fe Si Si Si Si Si Si Fe Fe Fe Al Al Si Si Al Al Fe Fe Fe Si Si Si Si Si Si Fe Fe Fe Al Al Si Si Al Al Fe Fe Fe Si Si Si Si Si Si Fe Fe Fe Al Al Si Si Al Al Fe Fe Fe Si Si Si Si Si Si Fe Fe Fe Al Al Si", "substrate_atoms": 96, "positions_from_the_learned_potential_A": [[-0.74, 6.62, 7.0], [-0.74, 4.67, 7.48], [-2.22, 7.66, 7.72], [-2.22, 5.61, 8.65], [-0.74, 7.61, 9.45], [-0.74, 5.66, 10.18], [-2.22, 4.71, 10.55], [-2.22, 6.71, 11.32], [-0.74, 4.74, 12.09], [-0.75, 6.74, 12.87], [-2.22, 5.8, 13.25], [-2.24, 7.78, 14.02], [-0.71, 5.82, 14.79], [-0.7, 7.73, 15.68], [-2.2, 6.86, 15.91], [-2.28, 4.92, 16.63], [-0.74, 10.55, 7.0], [-0.74, 8.6, 7.48], [3.69, 3.72, 7.72], [-2.22, 9.54, 8.65], [5.18, 3.68, 9.45], [-0.74, 9.59, 10.18], [-2.22, 8.64, 10.55], [3.7, 2.78, 11.32], [-0.75, 8.67, 12.11], [-0.73, 10.65, 12.88], [-2.22, 9.71, 13.27], [3.72, 3.83, 13.96], [-0.69, 9.71, 14.81], [5.14, 3.78, 15.61], [3.66, 2.87, 15.88], [-2.15, 8.8, 16.64], [2.22, 2.69, 7.0], [-3.7, 8.6, 7.48], [0.74, 3.72, 7.72], [0.74, 1.68, 8.65], [2.22, 3.68, 9.45], [2.22, 1.73, 10.18], [0.74, 0.78, 10.55], [0.74, 2.78, 11.32], [-3.7, 8.67, 12.11], [2.22, 2.78, 12.89], [0.74, 1.85, 13.25], [0.74, 3.86, 13.97], [2.15, 1.83, 14.83], [2.22, 3.8, 15.45], [0.66, 2.92, 15.94], [0.29, 1.07, 16.79], [2.22, 6.62, 7.0], [2.22, 4.67, 7.48], [0.74, 7.66, 7.72], [0.74, 5.61, 8.65], [2.22, 7.61, 9.45], [2.22, 5.66, 10.18], [0.74, 4.71, 10.55], [0.74, 6.71, 11.32], [2.22, 4.73, 12.09], [2.22, 6.75, 12.82], [0.73, 5.81, 13.22], [0.73, 7.78, 13.99], [2.24, 5.84, 14.65], [2.23, 7.78, 15.57], [0.77, 6.86, 15.96], [1.0, 4.89, 16.51], [-3.7, 6.62, 7.0], [2.22, 8.6, 7.48], [-5.18, 7.66, 7.72], [0.74, 9.54, 8.65], [-3.7, 7.61, 9.45], [-3.7, 5.66, 10.18], [0.74, 8.64, 10.55], [0.74, 10.64, 11.32], [2.22, 8.68, 12.09], [-3.7, 6.74, 12.87], [0.74, 9.72, 13.25], [-5.18, 7.77, 14.02], [-3.71, 5.79, 14.74], [-3.73, 7.79, 15.69], [-5.2, 6.93, 16.05], [0.86, 8.84, 16.75], [-0.74, 2.69, 7.0], [5.18, 4.67, 7.48], [-2.22, 3.72, 7.72], [3.7, 5.61, 8.65], [-0.74, 3.68, 9.45], [-0.74, 1.73, 10.18], [3.7, 4.71, 10.55], [3.7, 6.71, 11.32], [5.19, 4.73, 12.1], [-0.73, 2.8, 12.85], [3.71, 5.8, 13.2], [-2.21, 3.88, 13.96], [-0.76, 1.91, 14.73], [-0.72, 3.92, 15.63], [-2.17, 2.97, 15.89], [3.6, 4.93, 16.42], [2.05, 3.97, 28.84], [-0.28, 9.96, 28.7], [1.4, 7.81, 28.71], [-0.92, 7.91, 27.61], [2.74, 5.91, 27.6], [4.3, 4.0, 27.6], [0.47, 6.06, 27.27], [-2.31, 9.75, 27.26], [-0.92, 2.01, 26.5], [0.56, 8.89, 26.24], [2.13, 6.79, 25.56], [-1.01, 10.98, 25.56], [-0.15, 6.94, 25.16], [-1.68, 8.88, 25.16], [3.52, 4.96, 25.12], [2.87, 2.86, 24.04], [1.2, 5.1, 24.04], [0.56, 8.89, 23.89], [3.53, 4.96, 22.82], [-4.71, 7.08, 22.65], [-3.05, 4.81, 22.65], [0.61, 8.92, 21.59], [-1.66, 2.96, 21.55], [-0.13, 1.06, 21.48], [1.94, 7.01, 21.16], [-0.79, 10.77, 21.12], [3.47, 4.97, 20.52], [-0.9, 7.85, 20.29], [0.6, 5.8, 19.36], [3.39, 2.26, 19.57], [1.3, 7.96, 19.19], [-0.27, 9.75, 19.15], [-1.09, 1.86, 19.03], [4.57, 3.51, 17.86], [2.4, 6.49, 17.66], [-3.64, 6.55, 17.46], [-0.91, 2.0, 28.84], [-3.24, 8.0, 28.7], [-1.56, 5.85, 28.71], [-3.88, 5.94, 27.61], [-0.22, 3.95, 27.6], [1.34, 2.04, 27.6], [-2.49, 4.1, 27.27], [-5.27, 7.78, 27.26], [2.04, 3.98, 26.5], [-2.4, 6.92, 26.24], [-0.83, 4.83, 25.56], [-3.97, 9.02, 25.56], [-3.11, 4.97, 25.16], [-4.64, 6.91, 25.16], [0.56, 2.99, 25.12], [-0.08, 0.89, 24.04], [-1.76, 3.13, 24.04], [-2.4, 6.92, 23.89], [0.56, 2.99, 22.73], [-1.75, 9.03, 22.63], [-0.11, 6.78, 22.64], [-2.47, 6.9, 21.55], [1.21, 4.93, 21.51], [2.77, 3.04, 21.58], [-1.04, 5.07, 21.1], [-3.8, 8.78, 21.12], [0.55, 2.96, 20.23], [-3.95, 6.07, 19.98], [-2.35, 3.76, 19.48], [-5.32, 8.12, 19.23], [-1.71, 5.89, 19.08], [-2.96, 8.0, 19.09], [2.1, 4.12, 19.03], [2.07, 2.32, 17.51], [-0.42, 3.81, 17.94], [-0.67, 7.58, 17.92]], "relaxed_positions_A": [[-0.74, 6.62, 7.0], [-0.74, 4.67, 7.48], [-2.22, 7.66, 7.72], [-2.22, 5.61, 8.65], [-0.74, 7.61, 9.45], [-0.74, 5.66, 10.18], [-2.22, 4.71, 10.55], [-2.22, 6.71, 11.32], [-0.75, 4.71, 12.1], [-0.75, 6.71, 12.89], [-2.23, 5.77, 13.26], [-2.23, 7.75, 14.02], [-0.72, 5.79, 14.81], [-0.71, 7.7, 15.69], [-2.22, 6.81, 15.94], [-2.28, 4.88, 16.64], [-0.74, 10.55, 7.0], [-0.74, 8.6, 7.48], [3.69, 3.72, 7.72], [-2.22, 9.54, 8.65], [5.18, 3.68, 9.45], [-0.74, 9.59, 10.18], [-2.22, 8.64, 10.55], [3.7, 2.78, 11.32], [-0.75, 8.64, 12.11], [-0.74, 10.62, 12.89], [-2.22, 9.68, 13.27], [3.72, 3.81, 13.97], [-0.7, 9.67, 14.84], [5.13, 3.75, 15.63], [3.66, 2.82, 15.92], [-2.13, 8.77, 16.7], [2.22, 2.69, 7.0], [-3.7, 8.6, 7.48], [0.74, 3.72, 7.72], [0.74, 1.68, 8.65], [2.22, 3.68, 9.45], [2.22, 1.73, 10.18], [0.74, 0.78, 10.55], [0.74, 2.78, 11.32], [-3.7, 8.64, 12.11], [2.22, 2.75, 12.91], [0.74, 1.82, 13.25], [0.74, 3.84, 13.98], [2.14, 1.77, 14.87], [2.22, 3.76, 15.5], [0.66, 2.86, 15.96], [0.39, 0.96, 16.76], [2.22, 6.62, 7.0], [2.22, 4.67, 7.48], [0.74, 7.66, 7.72], [0.74, 5.61, 8.65], [2.22, 7.61, 9.45], [2.22, 5.66, 10.18], [0.74, 4.71, 10.55], [0.74, 6.71, 11.32], [2.21, 4.71, 12.1], [2.22, 6.72, 12.84], [0.73, 5.77, 13.23], [0.74, 7.75, 13.99], [2.25, 5.79, 14.68], [2.23, 7.73, 15.6], [0.78, 6.81, 15.97], [0.95, 4.85, 16.52], [-3.7, 6.62, 7.0], [2.22, 8.6, 7.48], [-5.18, 7.66, 7.72], [0.74, 9.54, 8.65], [-3.7, 7.61, 9.45], [-3.7, 5.66, 10.18], [0.74, 8.64, 10.55], [0.74, 10.64, 11.32], [2.22, 8.64, 12.1], [-3.71, 6.71, 12.89], [0.73, 9.69, 13.26], [-5.18, 7.74, 14.03], [-3.73, 5.75, 14.79], [-3.74, 7.76, 15.74], [-5.2, 6.84, 16.07], [0.83, 8.78, 16.8], [-0.74, 2.69, 7.0], [5.18, 4.67, 7.48], [-2.22, 3.72, 7.72], [3.7, 5.61, 8.65], [-0.74, 3.68, 9.45], [-0.74, 1.73, 10.18], [3.7, 4.71, 10.55], [3.7, 6.71, 11.32], [5.19, 4.7, 12.1], [-0.73, 2.78, 12.86], [3.71, 5.77, 13.21], [-2.21, 3.85, 13.98], [-0.76, 1.86, 14.75], [-0.73, 3.88, 15.64], [-2.17, 2.91, 15.94], [3.59, 4.87, 16.49], [2.04, 3.94, 28.94], [-0.29, 9.94, 28.81], [1.38, 7.78, 28.81], [-0.93, 7.88, 27.72], [2.73, 5.88, 27.71], [4.28, 3.97, 27.7], [0.46, 6.04, 27.37], [-2.32, 9.72, 27.37], [-0.93, 1.98, 26.6], [0.55, 8.86, 26.34], [2.12, 6.77, 25.66], [-1.02, 10.95, 25.66], [-0.17, 6.91, 25.26], [-1.69, 8.85, 25.26], [3.51, 4.93, 25.22], [2.86, 2.83, 24.14], [1.19, 5.07, 24.14], [0.55, 8.86, 24.0], [3.51, 4.94, 22.9], [-4.71, 7.05, 22.74], [-3.06, 4.78, 22.74], [0.62, 8.9, 21.65], [-1.67, 2.93, 21.63], [-0.11, 1.02, 21.55], [1.93, 6.97, 21.23], [-0.8, 10.75, 21.2], [3.49, 4.93, 20.6], [-0.91, 7.82, 20.4], [0.57, 5.77, 19.42], [3.39, 2.25, 19.64], [1.29, 7.92, 19.27], [-0.27, 9.7, 19.24], [-1.07, 1.83, 19.11], [4.59, 3.49, 17.93], [2.39, 6.44, 17.71], [-3.64, 6.48, 17.55], [-0.92, 1.97, 28.94], [-3.25, 7.97, 28.81], [-1.58, 5.82, 28.81], [-3.89, 5.91, 27.72], [-0.23, 3.92, 27.71], [1.32, 2.01, 27.7], [-2.5, 4.07, 27.37], [-5.28, 7.75, 27.37], [2.03, 3.95, 26.6], [-2.41, 6.9, 26.34], [-0.84, 4.8, 25.66], [-3.98, 8.99, 25.66], [-3.12, 4.94, 25.26], [-4.65, 6.88, 25.26], [0.55, 2.96, 25.22], [-0.1, 0.86, 24.14], [-1.77, 3.1, 24.14], [-2.41, 6.9, 24.0], [0.54, 2.96, 22.82], [-1.75, 9.0, 22.73], [-0.12, 6.75, 22.73], [-2.49, 6.87, 21.62], [1.18, 4.91, 21.59], [2.76, 3.01, 21.66], [-1.06, 5.04, 21.16], [-3.8, 8.75, 21.18], [0.55, 2.94, 20.32], [-3.96, 6.04, 20.05], [-2.36, 3.71, 19.55], [-5.33, 8.08, 19.32], [-1.76, 5.86, 19.13], [-2.97, 7.99, 19.14], [2.11, 4.1, 19.11], [2.04, 2.3, 17.6], [-0.45, 3.78, 17.98], [-0.7, 7.58, 18.03]], "largest_force_eV_per_A": 0.073}, "run_times": ["structure search with the learned potential PET-MAD and D3 (168 atoms): 500 s on 16 vCPUs (AMD EPYC).", "r²SCAN+rVV10 relaxation of a slab in our DFT code, 7 runs (72 to 168 atoms): 77 to 438 s each on 16 vCPUs (AMD EPYC, Intel Xeon).", "r²SCAN+rVV10 single point of a slab in our DFT code, 7 runs (72 to 168 atoms): 74 to 1,342 s each on 16 vCPUs (Intel Xeon)."]}